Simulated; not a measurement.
{"formula": "Cs2AgScCl6", "space_group": "Fm-3m", "property": "Bader charges", "method": {"name": "r²SCAN+rVV10, with Bader's analysis of the density", "program": "our DFT code", "known_error": "In our tests on over 100 crystals, our DFT code's and VASP's mean charges of an element differed by 0.01 e in the median, and by about 0.3 e at most, in perchlorates, where our DFT code's match a calculation with all the electrons."}, "notes": ["A Bader charge is not an oxidation state: in a salt it's usually smaller, and in an alloy it also counts how the atoms share the space.", "Our own script averages the atoms' charges, and gives any maximum of the density on a bond between two like atoms of a non-metal or metalloid to those atoms.", "The remaining notes are on the crystal's structure and ground state.", "r²SCAN+rVV10 puts Cu's and Ag's filled d levels too high, so such a compound's gap is typically 1 to 2 eV too narrow, and can close."], "structure": {"cell": {"a": 10.376}, "sites": [["Cs", "8c", 0.25, 0.25, 0.25], ["Ag", "4a", 0, 0, 0], ["Sc", "4b", 0.5, 0.5, 0.5], ["Cl", "24e", 0.2604, 0, 0]], "relaxed_in": "r²SCAN+rVV10", "starting_structure": "a calculated one from the Materials Project"}, "values": {"mean_charges_e": {"Cs": 0.88, "Ag": 0.66, "Sc": 2.0, "Cl": -0.74}, "mean_basin_volumes_Å3": {"Cs": 36.3, "Ag": 18.5, "Sc": 9.6, "Cl": 29.8}}, "ground_state": {"method": "r²SCAN+rVV10", "program": "our DFT code", "energy_above_hull_meV_per_atom": 0, "magnetic_order": "none"}, "run_times": {"this_property": ["Our DFT code, r²SCAN+rVV10 single point with Bader charges (10 atoms, 5×5×5 k-mesh): 19 s on 4 vCPUs (Intel Xeon)."]}}